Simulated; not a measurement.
{"formula": "GeTe", "space_group": "R3m", "property": "a dopant's or impurity's charge states, levels and formation energy", "of": {"defect": "interstitial F"}, "series": ["Guests between the atoms in GeTe (R3m)", "F between the atoms in different crystals"], "results": {"r²SCAN+rVV10": {"method": {"name": "r²SCAN+rVV10 supercell at one k-point, searched from several starting structures in PBEsol, corrected for its size, and set against HSE06's band edges, with the energies of the states that are stable or nearly so from a larger supercell of 100 atoms at four k-points", "program": "VASP 6.6.1 for the supercells and the alignment of the band edges, and our DFT code for the host's permittivities, gap in HSE06 and competing phases, with our own scripts for the search, the relaxations and the size correction", "known_error": "As it's run here, against 10 measured levels of interstitials (all in Si or Ge), this method was 0.08 eV off on average, or 7% of the gap (18% at worst), where guessing mid-gap is 27% off. Any that it didn't find in the gap (2) count as at its edge. That passed our mark. For impurities of all sorts it missed our pass mark in Ge, since it lacked over a fifth of the levels and it often mistook the change from one guest to another: 29 levels were 24% of the gap off on average, and mostly too high. The tests of the method as it's run here weren't blind: the calculation, and our rules for which values count, were refined after results on those cases had been seen, though nothing was fitted to them. Formation energies were checked only for 8 interstitial 3d metals in Si, and were 0.43 eV (16%) from measured ones on average, and mostly too low.", "formation_energies": "They are VASP's, all raised by 0.05 eV, which is our DFT code's difference from it on single points at a charge of −1, each with its own elements. That is because VASP's PAW files here are lighter."}, "values": {"host_band_gap_in_HSE06_eV": 0.72, "stable_charges": [0, -1], "transition_levels": [{"charges": "0/-1", "rests_on": "a hydrogen-like model with r²SCAN's band mass", "above_valence_band_eV": 0.0, "below_conduction_band_eV": 0.72, "kind": "shallow acceptor"}], "formation_energy_with_fermi_level_at_valence_band_top_eV": {"+1": 1.55, "0": 1.55, "-1": 1.55}, "formation_energy_with_fermi_level_in_mid_gap_eV": 1.19, "growth_for_these_energies": {"favours_the_defect": "most", "chemical_potentials_from_elements_at_0_K_eV": {"F": -3.31}, "in_equilibrium_with": ["elemental Te", "solid Ge₃F₈ from the Materials Project"]}}, "bader_charges": {"method": "Bader's partition of r²SCAN+rVV10's density in our DFT code, on VASP's structures and spins, in units of e. They are usually much smaller than formal charges.", "by_the_cell's_charge": {"−1": {"guest": -0.83, "nearest_neighbours": [{"element": "Ge", "count": 3, "mean_charge": 0.55, "in_the_perfect_crystal": 0.39}]}}}, "second_code": {"method": "Our DFT code repeated the stable states in r²SCAN+rVV10 as single points on VASP's structures and spins, with its own PAW files and its own energies of the elements. It then searched each for a lower electronic state, with the spin free and the atoms held. The structures, the band edges, any change in a larger supercell and any hydrogen-like estimate are taken from the first calculation, so those aren't checked.", "formation_energy_from_the_elements_in_mid_gap": {"VASP_eV": -2.17, "dft_eV": -2.12, "difference_as_percent": 2.4}, "search_by_charge": {"−1": "It found no state more than 0.05 eV lower."}}}, "HSE06": {"method": {"name": "HSE06 supercell at one k-point, with the atoms relaxed from where r²SCAN+rVV10 left them after a search in PBEsol, and corrected for its size, with r²SCAN+rVV10's changes of energy in a larger supercell of 100 atoms at four k-points", "program": "Our DFT code, after the semilocal runs in VASP 6.6.1, with our own scripts for the search, the relaxations and the size correction", "known_error": "As it's run here, against 9 measured levels of interstitials (all in Si or Ge), this method was 0.13 eV off on average, or 12% of the gap (28% at worst), where guessing mid-gap is 26% off. Any that it didn't find in the gap (2) count as at its edge. That missed our pass mark, since it lacked over a fifth of the levels. It gave no value for 1 more. For impurities of all sorts it missed our pass mark in Ge, since it lacked over a fifth of the levels and it often mistook the change from one guest to another: 30 levels were 24% of the gap off on average, and mostly too high. The tests of the method as it's run here weren't blind: the calculation, and our rules for which values count, were refined after results on those cases had been seen, though nothing was fitted to them."}, "values": {"host_band_gap_eV": 0.72, "stable_charges": [1, -1], "further_charges_may_be_stable": true, "transition_levels": [{"charges": "+1/-1", "above_valence_band_eV": 0.02, "below_conduction_band_eV": 0.7}]}}, "DD-RSH-CAM": {"method": {"name": "DD-RSH-CAM supercell at one k-point, with the atoms relaxed from where r²SCAN+rVV10 left them after a search in PBEsol, and corrected for its size, with r²SCAN+rVV10's changes of energy in a larger supercell of 100 atoms at four k-points", "program": "Our DFT code, after the semilocal runs in VASP 6.6.1, with our own scripts for the search, the relaxations and the size correction", "known_error": "As it's run here, against 9 measured levels of interstitials (all in Si or Ge), this method was 0.23 eV off on average, or 20% of the gap (54% at worst), and mostly too high, where guessing mid-gap is 26% off. Any that it didn't find in the gap (2) count as at its edge. That missed our pass mark, since it lacked over a fifth of the levels. It gave no value for 1 more. For impurities of all sorts it missed our pass mark in Ge, since it lacked over a fifth of the levels and it often mistook the change from one guest to another: 30 levels were 23% of the gap off on average, and mostly too high. The tests of the method as it's run here weren't blind: the calculation, and our rules for which values count, were refined after results on those cases had been seen, though nothing was fitted to them."}, "values": {"host_band_gap_eV": 0.54, "stable_charges": [0, -1], "transition_levels": [{"charges": "0/-1", "rests_on": "a hydrogen-like model with r²SCAN's band mass", "above_valence_band_eV": 0.0, "below_conduction_band_eV": 0.54, "kind": "shallow acceptor"}]}}}, "agreement": "The functionals r²SCAN+rVV10, HSE06 and DD-RSH-CAM agree that this defect can turn negative (an acceptor level), but not on whether it can also turn positive (a donor level): in r²SCAN+rVV10 and DD-RSH-CAM it is stable at a charge of 0 and −1; in HSE06 at +1 and −1. A level counts here however deep it is, and needn't dope the crystal. Further charges may be stable in HSE06. The one level that can be compared is (0/−1): r²SCAN+rVV10 and DD-RSH-CAM make it shallow by the same hydrogen-like model, and differ by under 1% of the gap. These results aren't independent: the hybrids start from r²SCAN+rVV10's structures and spins, or from each other's, and try no other charge, and r²SCAN+rVV10 takes HSE06's band edges.", "formation_energy_from_the_elements_in_mid_gap": {"about": "The guest comes from its element at 0 K, and any atom that it replaces returns to its own, so no compound limits their chemical potentials. The Fermi level is in the middle of HSE06's gap, and each method has its own lowest charge there. The elements have r²SCAN's structures and magnetic orders in each method, but for weak moments and moves worth under 0.05 eV, and any change that r²SCAN found in a larger supercell is added in each. Unless it's noted otherwise, the r²SCAN and rev-vdW-DF2 values are VASP's, shifted by our DFT code's difference from it on single points in r²SCAN. The HSE06 value comes from the same code and supercells as its levels, with no dispersion forces. The rev-vdW-DF2 value comes from single points in VASP on r²SCAN's structures and spins, at each charge within 0.5 eV of the lowest in r²SCAN. HSE06's and rev-vdW-DF2's formation energies haven't been checked against measurements.", "r²SCAN+rVV10": {"program": "VASP, shifted towards our DFT code", "charge": -1, "energy_eV": -2.12}, "HSE06": {"program": "our DFT code", "charge": -1, "energy_eV": -1.82, "by_charge_with_fermi_level_at_valence_band_top_eV": {"+1": -1.5, "−1": -1.46}}, "rev-vdW-DF2": {"program": "VASP, shifted towards our DFT code", "charge": -1, "energy_eV": -2.04}, "agreement": {"on_the_sign": "they agree", "spread_eV": 0.3, "spread_as_percent_of_the_mean_size": 15}}, "explaining_quantities": {"about": "These are for the first supercell, and the charges that came out stable, except those whose energy is only an estimate. Each functional relaxes from the last one's structure, and stops once it's predicted to gain under 8 meV more (16 in r²SCAN, after its first step), so distances may be a few hundredths of an Å off its own minimum, or still the last one's. One k-point can split bonds that should be equal, by as much as 6% for a soft centre in a narrow gap, and so a splitting of that size doesn't show a real distortion. A guest's move off its site may be false too. Orbitals are Kohn–Sham ones at the supercell's one k-point, which misses the band edges, and count from that functional's own valence-band top with no correction for the cell's charge, so they aren't transition levels. The nearest atoms needn't all be bonded.", "host_band_edges_on_r²SCAN+rVV10's_structure_with_the_mean_potentials_aligned": {"r²SCAN+rVV10": {"valence_band_top_eV": 0.0, "conduction_band_bottom_eV": 0.52}, "HSE06": {"valence_band_top_eV": -0.11, "conduction_band_bottom_eV": 0.61}}, "host_static_permittivity_in_r²SCAN_principal_values": [39.2, 105.8, 105.8], "r²SCAN+rVV10": {"moments_and_shares": "within VASP's atomic spheres", "by_charge": {"-1": {"no_atom_moved_in_this_functional": true, "nearest_atoms_Å": {"Ge": [2.22, 2.24, 2.37], "Te": [2.83]}, "largest_move_of_a_host_atom_Å": 0.41, "the_cell's_moment_μB": 0, "highest_filled_orbital": {"eV": -0.36, "percent_on_the_guest": 0}, "lowest_empty_orbital": {"eV": 0.85, "percent_on_the_guest": 0}}}}, "HSE06": {"moments_and_shares": "Hirshfeld's and Voronoi's, in our DFT code", "by_charge": {"+1": {"nearest_atoms_Å": {"Ge": [1.9, 3.22, 3.24], "Te": [2.27]}, "largest_move_of_a_host_atom_Å": 0.92, "the_cell's_moment_μB": 0, "highest_filled_orbital": {"eV": -0.53, "percent_on_the_guest": 1}, "lowest_empty_orbital": {"eV": 0.66, "percent_on_the_guest": 4}}, "-1": {"nearest_atoms_Å": {"Ge": [2.21, 2.23, 2.37], "Te": [2.83]}, "largest_move_of_a_host_atom_Å": 0.4, "the_cell's_moment_μB": 0, "highest_filled_orbital": {"eV": -0.43, "percent_on_the_guest": 1}, "lowest_empty_orbital": {"eV": 1.1, "percent_on_the_guest": 0}}}}, "DD-RSH-CAM": {"moments_and_shares": "Hirshfeld's and Voronoi's, in our DFT code", "by_charge": {"-1": {"nearest_atoms_Å": {"Ge": [2.21, 2.23, 2.36], "Te": [2.81]}, "largest_move_of_a_host_atom_Å": 0.39, "the_cell's_moment_μB": 0, "highest_filled_orbital": {"eV": -0.41, "percent_on_the_guest": 1}, "lowest_empty_orbital": {"eV": 0.89, "percent_on_the_guest": 0}}}}}, "structure": {"host": {"relaxed_in": "r²SCAN+rVV10", "relaxed_by": "our DFT code", "cell": {"a": 4.171, "c": 10.808}, "sites": [["Ge", "3a", 0, 0, 0], ["Te", "3a", 0, 0, 0.4678]], "starting_structure": "a calculated one from the Materials Project"}, "defect_in_r²SCAN+rVV10": {"supercell_vectors_Å": [[0.0, 0.0, -10.808], [10.428, 6.021, -3.603], [0.0, -12.042, -3.603]], "the_16_nearest_atoms_from_the_guest_by_charge_Å": {"-1": [["Ge", 1.91, -1.1, -0.24], ["Ge", 0.0, 2.22, -0.24], ["Ge", -2.05, -1.18, -0.15], ["Te", 0.13, 0.08, -2.82], ["Te", 0.02, -2.54, 1.31], ["Te", -2.19, 1.3, 1.31], ["Te", 2.24, 1.3, 1.3], ["Ge", 0.0, 0.0, 3.21], ["Ge", 0.07, -2.41, -4.04], ["Ge", -2.06, 1.27, -4.04], ["Te", -1.98, -3.54, -2.43], ["Te", -4.06, 0.06, -2.44], ["Te", 2.13, -3.57, -2.44], ["Te", -2.02, 3.64, -2.44], ["Ge", 2.18, 1.26, -4.16], ["Te", 4.2, 0.05, -2.46]]}}}, "notes": {"on all the methods": ["Charges from +1 to −1 were calculated, in a supercell of 50 atoms whose images lie 10.8 Å apart. There, at one mean-value k-point, away from Γ, VASP relaxed 48 defect structures with PBEsol, and then, with r²SCAN+rVV10, the best at each charge that the defect held. A relaxation stops, often at its first step in the second functional, once it is predicted to gain under 4 meV more in the first or 8 meV in the second (16 after its first step), and that gain is counted. One that runs out of steps may have up to 50 meV left. The size correction (after Kumagai and Oba) uses a static permittivity of 39 to 106 by axis. Of the structures in PBEsol, 36 began from random places, at charges of +1, 0 and −1, and five of these came to no usable end. Where PBEsol left other forms near the best there, the lowest few were relaxed in r²SCAN+rVV10 too. Last, three in PBEsol began from the best structure of a nearby charge. That stage found no clearly lower state that is counted. Since the first supercell's size can decide between close structures, three more of them, at a charge of +1, were relaxed in r²SCAN+rVV10 in a larger one too. No clearly lower state came of that.", "Only its likeliest places and some random ones were calculated, so a lower one may have been missed.", "A guest that takes a host atom's site, and leaves that atom between the others, can count as this defect too, but the search often misses such forms. The values aren't compared with those of the two as separate defects, which may cost less.", "Only the nearest neighbours are listed, so longer bonds may be left out.", "Every value leaves out spin–orbit coupling, which in r²SCAN+rVV10 narrows the host's gap by 0.10 eV (20%).", "The host was relaxed with its symmetry kept. On a coarser k-mesh that both codes took, VASP's gap with the supercell's PAW files differs from our DFT code's in HSE06 by −0.020 eV (−2.7%), and in DD-RSH-CAM by +0.030 eV (+5.5%).", "DD-RSH-CAM's share of exact exchange comes from the electronic permittivity in r²SCAN, and wasn't made self-consistent. Fitted to the screening in the random-phase approximation on r²SCAN's bands, its inverse range is 1.21 Å⁻¹.", "The search can still miss a lower structure. In 91 settled defects of a random sample, twelve further random starting structures at each charge that they held lowered the least energy at some Fermi level by over 0.1 eV in 11, in r²SCAN's first supercell. The median of those falls was 0.4 eV (17% of the gap), and the largest 1.9 eV. Counting unstable charges too, 27 of 424 states fell by over 0.1 eV. This record's values include no such further random structures.", "To scale any error here, 0.1 eV is 14% of this crystal's gap in HSE06. The tests and other runs of ours that the methods' notes cite mostly used earlier builds of the programs."], "on r²SCAN+rVV10": ["Aligned by the mean electrostatic potential, HSE06's valence-band top lies 0.11 eV below r²SCAN+rVV10's, and its conduction-band bottom 0.09 eV above r²SCAN+rVV10's, whose gap is 0.52 eV with the supercell's settings. Unless it is said below, a deep level stays put while those edges move, so its depth changes by that edge's shift.", "With r²SCAN+rVV10, VASP also relaxed the states that are stable or nearly so in a larger supercell, of 100 atoms whose images lie 14.0 Å apart, and corrected them likewise. That changed their energies by +0.19 eV at +1, +0.09 eV at 0 and −0.04 eV at −1. In that cell they and the perfect crystal were last relaxed with four k-points in place of one, which by itself changed their energies by up to 0.12 eV. One k-point had distorted the perfect crystal there, by 0.05 Å (root mean square), which the four undid. The first supercell keeps such a distortion, of 0.03 Å in r²SCAN+rVV10, so its structures are less sure. The results include those changes, while the structures are the first cell's. Any other charge takes the change of the nearest one that was repeated. Counting from the valence-band top, the first cell alone gave (+1/−1) at 0.11 eV.", "The level (0/−1) is shallow: no deeper state of its hole was found by a search that began in PBEsol, and a hydrogen-like model with a calculated band mass of 0.18 free-electron masses binds it by under 0.01 eV. No positive state was found to be stable in the gap (though +1 misses by under 0.01 eV).", "At a charge of −1, it has 3 Ge at 2.22 to 2.37 Å.", "At a charge of +1 it or the atoms near it can rearrange, but the best such structure that was found misses being stable by 0.00 eV where it comes nearest: it has 1 Ge at 1.91 Å and 1 Te at 2.26 Å, and one Te atom has moved 0.9 Å away from it.", "From its element at 0 K, whatever else that would form, it costs 3.31 eV less.", "F₂ is taken as no richer than at 1000 K and 1 bar, and all else is at 0 K.", "The chemical potentials rest on energies at 0 K in r²SCAN+rVV10, by our DFT code, of the elements, the host and any competing phases, each relaxed within its symmetry and searched for lower magnetic states in small cells. Those phases were picked from lists of known and predicted crystals by earlier calculations and learned potentials' estimates, so one may have been missed. Unmeasured cells that seem to be only the host with a little of the guest weren't counted."], "on HSE06": ["Our DFT code then relaxed the perfect cell and three of the defect's structures in HSE06, on the same lattice but without dispersion forces. The perfect cell's atoms moved by up to 0.01 Å, which gained 0.01 eV, and the defect's structures were given the same moves beforehand. The valence-band top and the gap of 0.72 eV are HSE06's by our DFT code for the crystal's own cell, whose atoms were relaxed likewise, but on a k-mesh and with its symmetry kept. That hardly changed the gap.", "At each structure's end our DFT code searched for a lower electronic state, with the net spin free. The atoms were held in that search, so it can miss a state that is lower only once they have moved. For the states that count it found none more than 0.03 eV lower.", "With r²SCAN+rVV10, VASP also relaxed the states that are stable or nearly so in a larger supercell, of 100 atoms whose images lie 14.0 Å apart, and corrected them likewise. That changed their energies by +0.19 eV at +1, +0.09 eV at 0 and −0.04 eV at −1. In that cell they and the perfect crystal were last relaxed with four k-points in place of one, which by itself changed their energies by up to 0.12 eV. One k-point had distorted the perfect crystal there, by 0.05 Å (root mean square), which the four undid. The first supercell keeps such a distortion, of 0.03 Å in r²SCAN+rVV10, so its structures are less sure. HSE06 wasn't run in that cell, and its energies at those charges are given the same changes. Any other charge takes the change of the nearest one that was repeated.", "As the Fermi level rises through the gap, the defect's charge goes from +1 to −1. (+1/−1) lies 0.02 eV above the valence-band top and 0.70 eV below the conduction-band bottom. It takes more than one electron at once, but there the charge 0 lies 0.02 eV higher by a hydrogen-like estimate, so near that a negative U isn't shown.", "Counting from the valence-band top, the study from r²SCAN+rVV10's energies, in the same gap, has (0/−1) shallow, under 0.01 eV from the valence-band top by a hydrogen-like model.", "At a charge of −1, it has 3 Ge at 2.21 to 2.37 Å. At a charge of +1, it has 1 Ge at 1.90 Å and 1 Te at 2.27 Å, and one Te atom has moved 0.9 Å away from it.", "The defect's own relaxation in HSE06 gained 0.02 eV at +1, 0.04 eV at 0 and 0.01 eV at −1.", "A charge of 0 came out stable in r²SCAN, and here its energy is only an estimate, so the level that skips it may be false.", "The level (+1/−1) lies so near the valence-band top that the charge +1 may not be stable."], "on DD-RSH-CAM": ["Our DFT code then relaxed the perfect cell and three of the defect's structures in DD-RSH-CAM, on the same lattice but without dispersion forces. The perfect cell's atoms moved by up to 0.01 Å, which gained 0.01 eV, and the defect's structures were given the same moves beforehand. The valence-band top and the gap of 0.54 eV are DD-RSH-CAM's by our DFT code for the crystal's own cell, whose atoms were relaxed likewise, but on a k-mesh and with its symmetry kept. That narrowed the gap by 0.01 eV. DD-RSH-CAM's share of exact exchange falls from 100% at short range to 3% at long range, which is the inverse of the crystal's electronic permittivity, and is half way between at 0.4 Å.", "At each structure's end our DFT code searched for a lower electronic state, with the net spin free. The atoms were held in that search, so it can miss a state that is lower only once they have moved. For the states that count it found none more than 0.03 eV lower.", "With r²SCAN+rVV10, VASP also relaxed the states that are stable or nearly so in a larger supercell, of 100 atoms whose images lie 14.0 Å apart, and corrected them likewise. That changed their energies by +0.19 eV at +1, +0.09 eV at 0 and −0.04 eV at −1. In that cell they and the perfect crystal were last relaxed with four k-points in place of one, which by itself changed their energies by up to 0.12 eV. One k-point had distorted the perfect crystal there, by 0.05 Å (root mean square), which the four undid. The first supercell keeps such a distortion, of 0.03 Å in r²SCAN+rVV10, so its structures are less sure. DD-RSH-CAM wasn't run in that cell, and its energies at those charges are given the same changes. Any other charge takes the change of the nearest one that was repeated.", "As the Fermi level rises through the gap, the defect's charge goes from 0 to −1. (0/−1) is shallow: no deeper state of its hole was found, and a hydrogen-like model with a calculated band mass of 0.18 free-electron masses binds it by under 0.01 eV. No positive state was found to be stable in the gap (though the crossing (+1/−1) lies only 0.04 eV inside the valence band).", "Counting from the valence-band top, the study from r²SCAN+rVV10's energies, in HSE06's gap of 0.7 eV, has (0/−1) shallow, under 0.01 eV from the valence-band top by a hydrogen-like model.", "At a charge of −1, it has 3 Ge at 2.21 to 2.36 Å.", "At a charge of +1 it can rearrange, but the best such structure that was found misses being stable by 0.09 eV where it comes nearest: it has 1 Ge at 1.84 Å, and one Te atom has moved 0.9 Å away from it.", "The defect's own relaxation in DD-RSH-CAM gained 0.05 eV at +1, 0.06 eV at 0 and 0.01 eV at −1.", "A shallow level's depth isn't the hybrid's own, since the model takes the mass and permittivity that the study in r²SCAN used."]}, "run_times": ["HSE06 single point, with a search for lower states, in our DFT code (50 atoms): 14 s on one H200.", "HSE06 relaxation, with a search for lower states, in our DFT code (50 atoms): 12 s on one H200.", "HSE06 band edges of the host in our DFT code, 2 runs (2 atoms): 13 to 36 s each on 16 vCPUs (AMD EPYC, Intel Xeon).", "HSE06 relaxation of the host's own cell in our DFT code (2 atoms): 12 s on 8 vCPUs (AMD EPYC).", "HSE06 relaxation, with a search for lower states, in our DFT code, 3 runs (51 atoms): 555 to 1,859 s each on 8 vCPUs (AMD EPYC).", "DD-RSH-CAM single point, with a search for lower states, in our DFT code (50 atoms): 20 s on one H200.", "DD-RSH-CAM relaxation, with a search for lower states, in our DFT code (50 atoms): 13 s on one H200.", "DD-RSH-CAM band edges of the host in our DFT code, 2 runs (2 atoms): 10 to 21 s each on 16 vCPUs (AMD EPYC).", "DD-RSH-CAM relaxation of the host's own cell in our DFT code (2 atoms): 9 s on 8 vCPUs (AMD EPYC).", "DD-RSH-CAM relaxation, with a search for lower states, in our DFT code, 3 runs (51 atoms): 618 to 1,809 s each on 8 vCPUs (AMD EPYC).", "HSE06 single point of a reference in our DFT code (2 atoms): 5 s on 8 vCPUs (AMD EPYC).", "r²SCAN+rVV10 single point, with a search for lower states, in our DFT code, 2 runs (50 to 51 atoms): 60 to 111 s each on 8 vCPUs (AMD EPYC).", "r²SCAN+rVV10 single point of a reference in our DFT code (2 atoms): 4 s on 8 vCPUs (AMD EPYC)."]}